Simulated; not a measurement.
{"formula": "Cs2U3WO12", "space_group": "C2/m", "property": "altermagnetism and spin splitting", "method": {"name": "r²SCAN+U (U = 1 eV on uranium and 3 eV on W)", "program": "dft", "known_error": "Its classing of a given order agreed with a second analysis for all 137 antiferromagnets in our tests, so it is as sure as the calculated order and structure."}, "notes": ["The values leave out spin–orbit coupling.", "The remaining notes are on the crystal's structure and ground state.", "The moments on uranium are the spins alone, without the orbital moment, which opposes the spin and is usually as large or larger. The real moments on uranium, and their order, may be quite different, or they may vanish.", "In our tests on UO₂, CeO₂ and CeF₃, the gap in r²SCAN+U was about 1 to 3 eV too narrow (against the measured gaps in Chen and Kaltsoyannis, J. Phys. Chem. C 126, 11426, 2022; Lukens et al., Chemical Science, 2023; and Itoh et al., Journal of Luminescence, 2009).", "With spin–orbit coupling a gap in r²SCAN+U is usually too narrow, so it needn't be nearer the real one than the gap without.", "r²SCAN+U can choose the wrong magnetic order, or give one to a crystal that really has none.", "With a U, an order of the d orbitals can distort a crystal far more than it really does."], "caution": "Some of these results are doubtful; see the notes after them.", "structure": {"cell": {"a": 13.225, "b": 7.839, "c": 7.744, "beta": 123.69}, "sites": [["Cs", "4i", 0.374, 0, 0.1331], ["U", "2a", 0, 0, 0], ["U", "4f", 0.25, 0.25, 0.5], ["W", "2c", 0, 0, 0.5], ["O", "4i", 0.0547, 0, 0.7864], ["O", "4i", 0.3224, 0, 0.565], ["O", "8j", 0.1167, 0.1743, 0.5602], ["O", "8j", 0.1256, 0.1856, 0.1712]], "relaxed_in": "r²SCAN+U (U = 1 eV on uranium and 3 eV on W)", "starting_structure": "a calculated one from the Alexandria database"}, "values": {"is_altermagnet": false, "largest_spin_moment_within_a_sphere_μB": 0.9, "best_other_order_less_best_altermagnet_meV_per_magnetic_atom": -0.3}, "ground_state": {"method": "r²SCAN+U", "program": "dft", "energy_above_hull_meV_per_atom": 4, "magnetic_order": "antiferromagnetic"}, "notes_on_the_results": {"notes": ["In the calculated order, spins are opposed in all of the U2–U2 pairs at 3.92 Å. An element's sites are numbered as they come in the structure. The real crystal's pattern can be another.", "It isn't an altermagnet, since a translation takes one spin's atoms to the other's, which makes the two spins' bands the same at every k-point. Of the orders that were searched, the best altermagnet lies within 0.5 meV per magnetic atom of it, which is too close to rank. That compares the best order of each sort on the structure and k-points of the search's rougher runs, and so leaves out what each gains by relaxing.", "The remaining notes are on the crystal's structure and ground state.", "The crystal's relaxation began in space group R-3m with 18 atoms in the primitive cell, and didn't keep that symmetry.", "The ground state's band edges weren't searched for again with spin–orbit coupling, so its gap with that may be too wide."]}}